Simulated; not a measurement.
{"formula": "SrFe12O19", "space_group": "P6_3/mmc", "property": "a calculation that gave no result", "of": "the electronic and static permittivities, Born charges and optical vibrations at Γ", "method": {"name": "the dielectric response, starting from the crystal as relaxed in PBE0", "program": "our DFT code", "in_general": "Perturbation theory gives the electronic permittivity and, except in most magnets, the Born charges. Where it can't take the ground state's functional, another stands in. Harmonic vibrations give the ions' part. Against measurements, r²SCAN's electronic permittivity was typically 5% off (HSE06's 2%), at worst 31% high or 66% low, and the top frequency 3%. Across 120 crystals, r²SCAN's static permittivity was typically 4% off below 20, and 21% above. Our DFT code gives the electrons' response and force constants. A repeat uses VASP. Our own scripts take slopes where runs give only forces or Berry phases, impose symmetry and sum rules, find the modes, and apply Gonze and Lee's formulas."}, "notes": ["Its times may leave out other runs that it had begun."], "structure": {"cell": {"a": 5.879, "c": 23.023}, "sites": [["Sr", "2c", "1/3", "2/3", 0.25], ["Fe", "2a", 0, 0, 0], ["Fe", "2b", 0, 0, 0.25], ["Fe", "4f", "1/3", "2/3", 0.527], ["Fe", "4f", "1/3", "2/3", 0.6908], ["Fe", "12k", 0.1689, 0.3378, 0.1092], ["O", "4e", 0, 0, 0.1513], ["O", "4f", "1/3", "2/3", 0.0552], ["O", "6h", 0.8185, 0.637, 0.25], ["O", "12k", 0.1571, 0.3142, 0.5523], ["O", "12k", 0.4959, 0.9918, 0.151]], "relaxed_in": "PBE0", "starting_structure": "a measured one from the Crystallography Open Database"}, "notes_on_the_results": {"notes": ["It was stopped before it finished."]}, "run_times": {"this_calculation": ["Our DFT code, PBE0 DFPT Γ-point phonons with their ground state (64 atoms, 9 k-points, spin-polarised): 2.5 h on 32 vCPUs (AMD EPYC).", "Our DFT code, PBE0 single point (64 atoms, 16 k-points, spin-polarised): 4.1 min on 16 vCPUs (Intel Xeon).", "Our DFT code, PBE0 DFPT permittivity and Born charges with their ground state, unfinished (64 atoms, 16 k-points, spin-polarised): 10 h on 32 vCPUs (Intel Xeon).", "Together these used 400 vCPU-hours."]}}